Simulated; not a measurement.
{"fragment": "CoCp(CO)", "formula": "CoC6H5O", "abbreviations": {"Cp": "cyclopentadienyl, C5H5"}, "face": "CoSi(100)", "about": "Part of a network of reactions for the thermal atomic layer deposition of CoSi on itself. The slab was cut from the crystal at rev-vdW-DF2's lattice (a = 4.419 Å), and is 7.5 Å thick, with its lowest 50% of atoms held and Co and Si outermost. In rev-vdW-DF2 it had the lowest surface energy, by only 1 to 3%, of 29 endings of 6 low-index faces that aren't polar, each in its smallest cell, at chemical potentials midway between those of the film's equilibria with its two neighbouring solids. In rev-vdW-DF2's tests of this slab with Cl, CO and an adatom, a finer k-mesh than the energies' moved an energy of adsorption by up to 0.008 eV (0.5%), a wider cell (where the site was the same) by 0.005 eV (0.3%), and more held layers by 0.01 eV (0.7%), where the percentages are of those energies' mean size. The clean slab has no moment in rev-vdW-DF2, but r²SCAN+rVV10 has a magnetic state that is 20 meV an atom lower, which isn't used.", "method": "Plane-wave PAW DFT. rev-vdW-DF2 made the structures and vibrations, from starts that learned potentials proposed, and r²SCAN+rVV10, optB88-vdW and RPBE are single points on those structures. optB88-vdW is close kin to rev-vdW-DF2, so their agreement shows little, and RPBE has no dispersion, so it binds large fragments too weakly. A star marks what is adsorbed. Each fragment is alone in its cell on a clean face, where a film that grows is crowded and rough. Energies are electronic, with no zero-point energy unless they say so. The slab is Co48Si48, with its lowest 48 atoms held, in a cell of 1.17 nm² by 25 Å, with a dipole correction. Its k-mesh is 2×2 shifted for structures and 3×3 for energies, which are extrapolated from a Gaussian smearing of 0.2 eV. Each energy had a search for lower electronic states. rev-vdW-DF2's also tested for a magnet, and the other methods have spin only where it found one. Free molecules and solids were relaxed in rev-vdW-DF2 too, in cells and meshes of their own, and each method has one cutoff for them and the slab. Atoms count as bonded within 1.22 times the sum of their covalent radii plus 0.1 Å, and hollows of different stacking aren't told apart. Wavenumbers are with the slab held still, so by the reduced mass the stretch of a bond to one of its atoms is too low, by up to about half where that atom is much the lighter.", "search": "The learned potential PET-MAD relaxed 112 starts, which were made by docking it at random sites. It then tried 96 changes to the lowest. Another learned potential relaxed 144 more starts. DFT relaxed 5 of the proposed structures.", "known_errors": ["Against 9 binding energies of H, O and small molecules on Ru, Rh and Ir, derived from measurements, the mean absolute error was 0.33 eV (29% of the mean size) in rev-vdW-DF2, 0.49 (43%) in r²SCAN+rVV10, 0.33 (29%) in optB88-vdW and 0.29 (25%) in RPBE. In rev-vdW-DF2, all of them were too strong. RPBE's error is mostly that of NH₃ and two alkanes, which it binds too weakly or not at all. In rev-vdW-DF2, 7 differences between them of over 0.2 eV (0.61 on average) were 25% off, and 100% had the right sign. So rev-vdW-DF2 missed our pass mark (0.2 eV and 25%, with differences under 50% off and 85% right in sign). Trends between faces are barely tested. No measured case had a halogen, a precursor or a large ligand, or was on Mo or a compound.", "In all 26 whole reactions that were checked against tabulated enthalpies (of metal halides, carbonyls and RuO₄), all four methods put the way from the gaseous precursor to the film too far uphill, by a mean 1.6 to 1.9 eV a molecule (47% to 57% of the mean size). Their spread doesn't show this error, and how it's shared among the steps is unknown.", "A random 75 early fragments were searched again, about three times as hard and from another seed. In rev-vdW-DF2 that found a state over 0.1 eV lower (3% of a mean formation energy) in 6 of them, by at most 0.8 eV. The larger ones among them had had about 50 to 65 starts on PET-MAD, where later ones have 112."], "first_starts_that_became_something_else_on_PET-MAD": {"Co(Cp)* + CO*": 20, "CoH(cyclo[CCHCHCHCH])(CO)*": 1}, "formation_energy_eV": {"reaction": "Co(solid) + 6 CH4(g) + H2O(g) → CoCp(CO)* + 10.5 H2(g)", "rev-vdW-DF2": 5.59, "r²SCAN+rVV10": 6.5, "optB88-vdW": 5.55, "RPBE": 7.48, "range": "1.93 eV, 31% of their mean size (0.95 eV without RPBE)", "signs": "agree"}, "in_rev-vdW-DF2": {"bonded": "Co to 2 Co and 1 Si; C to 1 Co", "bonds_to_the_slab_Å": {"Co1–Si(s)": [2.2], "Co1–Co(s)": [2.51, 2.65], "C12–Co(s)": [1.84]}, "own_bonds_Å": {"Co1–C2": 2.12, "Co1–C4": 2.13, "C2–C4": 1.45, "Co1–C6": 2.11, "C4–C6": 1.41, "Co1–C8": 2.06, "C6–C8": 1.44, "Co1–C10": 2.08, "C2–C10": 1.44, "C8–C10": 1.42, "Co1–C12": 1.94, "C12–O13": 1.19}, "bader_charge_e": -0.29, "bader_charges_e": {"Co1": 0.31, "C2": -0.19, "C4": -0.1, "C6": -0.08, "C8": -0.09, "C10": -0.09, "C12": 0.7, "O13": -1.12}, "work_function_eV": {"clean": 4.79, "with_it": 4.4}, "d_band_centre_of_the_bonded_atoms_when_clean_eV": -1.2, "largest_move_of_a_slab_atom_Å": 0.15, "wavenumbers_cm-1": "63 68 84 104 130 150 189 244 326 329 380 390 456 512 559 565 780 804 812 822 840 892 902 948 982 1032 1045 1100 1221 1307 1343 1388 1412 1784 2875 3120 3131 3144 3155", "poses_and_their_eV_above_it_on_the_structures_mesh": [["Co to 2 Co and 1 Si; C to 1 Co", 0.0], ["Co to 3 Co and 2 Si; C to 1 Co (×3)", 0.19], ["Co to 3 Co and 1 Si; C to 1 Co (×3)", 0.27], ["Co to 3 Co and 2 Si; C to 1 Co and 1 Si; C to 1 Co (×2)", 0.28]], "structure_Å": "Co1 0.00 0.00 1.63; C2 1.29 -1.52 2.34; H3 1.89 -2.37 1.94; C4 1.82 -0.23 2.70; H5 2.80 0.16 2.41; C6 0.87 0.44 3.50; H7 0.95 1.44 3.90; C8 -0.28 -0.42 3.62; H9 -1.20 -0.18 4.16; C10 -0.02 -1.63 2.92; H11 -0.68 -2.49 2.84; C12 -1.18 1.53 1.78; O13 -1.39 2.31 2.64; Co(s) 0.81 0.45 -0.86; Si(s) -0.78 -1.17 -0.07; Co(s) -1.63 1.07 0.05"}, "doubts": ["Some of these results are doubtful; see the notes after them."], "notes_on_the_results": {"doubts": ["In DFT 1 of its 5 starts didn't stay whole, and the lowest of those became Co(Cp)* + CO*, so this minimum may be a high and short-lived one, whose energy is no guide to how strongly the face binds it."]}, "run_times": ["a search for a fragment's poses with the learned potential PET-MAD (109 atoms): 1,239 s on 16 vCPUs (AMD EPYC).", "relaxations with a learned potential, and not DFT (109 atoms): 22 s on one shared H100.", "rev-vdW-DF2 relaxation of a slab, 6 runs (96 to 109 atoms): 26 to 450 s each on 16 vCPUs (AMD EPYC).", "rev-vdW-DF2 single point on a slab, with a search for lower electronic states, 3 runs (96 to 109 atoms): 18 to 599 s each on 16 vCPUs (AMD EPYC).", "r²SCAN+rVV10 single point on a slab, with a search for lower electronic states, 2 runs (96 to 109 atoms): 173 to 201 s each on 16 vCPUs (AMD EPYC).", "optB88-vdW single point on a slab, with a search for lower electronic states, 2 runs (96 to 109 atoms): 42 to 86 s each on 16 vCPUs (AMD EPYC).", "RPBE single point on a slab, with a search for lower electronic states, 2 runs (96 to 109 atoms): 36 to 62 s each on 16 vCPUs (AMD EPYC).", "rev-vdW-DF2 force constants of an adsorbate by finite differences in the DFT code, 3 runs (109 atoms): 508 to 743 s each on 16 vCPUs (AMD EPYC)."]}